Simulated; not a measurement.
{"formula": "Pd2CuZn", "space_group": "Fm-3m", "property": "plasma frequency and Fermi velocity", "method": {"name": "r²SCAN", "program": "The DFT code and BoltzTraP2 26.3.1", "known_error": "In our tests on 28 metals, its plasma frequencies missed the measured ones by 13% in the median and were mostly too high, most of all in the magnets Fe and FeSn, at 1.7 and 2.6 times the measured."}, "notes": ["BoltzTraP2 interpolated the bands from 145 irreducible k-points. The sums over the Fermi surface are at 300 K, without spin–orbit coupling. The plasma frequency is Drude's, unscreened. All electrons are taken to have one mean free path λ, which isn't calculated. Correlations that make electrons heavier are left out."], "structure": {"cell": {"a": 6.001}, "sites": [["Pd", "8c", 0.25, 0.25, 0.25], ["Cu", "4a", 0, 0, 0], ["Zn", "4b", 0.5, 0.5, 0.5]], "relaxed_in": "r²SCAN", "starting_structure": "a calculated one from the Open Quantum Materials Database"}, "values": {"plasma_frequency_eV": 5.85, "rms_fermi_velocity_1e5_m_per_s": 10.6, "resistivity_times_mean_free_path_1e-16_ohm_m2": 15.3}, "ground_state": {"method": "r²SCAN", "program": "dft", "energy_above_hull_meV_per_atom": 0, "magnetic_order": "none"}, "notes_on_the_results": {"notes": ["On their own k-mesh, these sums have 0.16 states per eV and atom at the Fermi level."]}, "run_times": {"this_property": ["r²SCAN single point with band energies, 3 runs (4 atoms, 9×9×9 k-mesh): from 8 s (bands at 56 k-points) to 9 s (bands at 320 k-points) on 4 vCPUs (AMD EPYC), summing to 25 s.", "BoltzTraP2, band interpolation and Boltzmann transport, 2 runs (4 atoms, 3 bands): 9 s (145 irreducible k-points) and 10 s (56 irreducible k-points) on 4 vCPUs (AMD EPYC).", "Together these used 2.9 vCPU-minutes."]}}